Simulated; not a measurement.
{"formula": "RuN2", "space_group": "Pnnm", "property": "vacancy", "of": {"defect": "Ru vacancy", "charge": 0}, "method": {"name": "r²SCAN supercell, relaxed in a fixed cell", "program": "dft", "known_error": "In 25 pure metals the vacancy's energy was 0.3 eV from the measured one on average and up to 1.1 eV off; no alloy or metallic compound was checked, and of magnetic compounds only two oxides, whose O vacancies were 0.3 and 0.9 eV too high."}, "notes": ["It is in a supercell of 72 atoms that repeats every 9.5 Å."], "caution": "Some of these results are doubtful; see the notes after them.", "structure": {"cell": {"a": 4.065, "b": 4.889, "c": 2.71}, "sites": [["Ru", "2a", 0, 0, 0], ["N", "4g", 0.1218, 0.409, 0]], "relaxed_in": "r²SCAN", "starting_structure": "a calculated one from the Open Quantum Materials Database"}, "values": {"formation_energy_with_its_atom_put_in_its_element_eV": 1.61, "the_same_with_no_atom_moved_eV": 3.5, "element_as": "hcp Ru (space group P6_3/mmc)", "change_of_net_moment_muB": 0.0}, "ground_state": {"method": "r²SCAN", "program": "dft", "energy_above_hull_meV_per_atom": 270, "magnetic_order": "none"}, "notes_on_the_results": {"notes": ["Relaxing moves the nearest atoms: 6 N by 0.10 to 0.43 Å outwards.", "A learned potential (PET-OMat) gave DFT its first guess, and found no other low minimum by pushing the atoms around this vacancy. From the undistorted crystal, DFT reached the same energy.", "The crystal lies above a mixture that has elemental Ru, so Ru's chemical potential in it may be above the element's, which would raise the energy by as much."]}, "run_times": {"this_property": ["The learned potential PET-OMat, relaxations of a supercell with a vacancy (71 atoms, 1 defect position): 2.0 min on 16 vCPUs (AMD EPYC).", "r²SCAN relaxation in a fixed cell, 2 runs (3×3×3 k-mesh): 32 s (72 atoms, 6 steps) and 34 s (71 atoms, 8 steps) on 16 vCPUs (AMD EPYC).", "r²SCAN single point, 3 runs (71 atoms): from 41 s (3×3×3 k-mesh, spin-polarised) to 96 s (6×6×6 k-mesh) on 16 vCPUs, summing to 3.0 min.", "r²SCAN single point, 4 runs: from 3 s (6 atoms, 324 k-points) to 2.2 min (71 atoms, 3×3×3 k-mesh, spin-polarised) on 4 vCPUs (AMD EPYC), summing to 3.6 min.", "r²SCAN single point (71 atoms, 3×3×3 k-mesh, spin-polarised): 4 s on one H100 GPU.", "r²SCAN relaxation in a fixed cell (71 atoms, 3×3×3 k-mesh, 10 steps): 2.8 min on 16 vCPUs (Intel Xeon).", "Together these used 2.6 vCPU-hours and 4 s of an H100.", "Its runs, timed or not, include those on the perfect crystal, but not any shared ones behind its element's energy."]}}